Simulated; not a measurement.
{"formula": "Sr6ZrO8", "space_group": "Fm-3m", "property": "Seebeck coefficient against doping and temperature", "of": {"carriers": "holes"}, "method": {"name": "Boltzmann equation at a constant relaxation time, on r²SCAN's bands with spin–orbit coupling", "program": "The DFT code and BoltzTraP2 26.3.1"}, "notes": ["BoltzTraP2 interpolated the bands from 49 k-points that symmetry leaves distinct, and misses further points near the edges by about 2 meV.", "Each mass is that of one parabolic band with as many holes and the same conductivity or Seebeck coefficient.", "While one sign of carrier conducts, the coefficient depends on how the relaxation time changes with energy, and not on its length. The second set of values has scattering in proportion to the density of states, which in doped crystals missed measurements by more, nearly always falling short, and sometimes had the wrong sign.", "Doping only moves the Fermi level in the static crystal's bands, which is crude at 10²¹ per cm³. Phonon drag and polarons are left out, and whether the crystal can be so doped or so heated isn't calculated.", "The remaining notes are on the crystal's structure and ground state.", "The gap in r²SCAN is typically 20 to 30% too narrow, by our tests."], "caution": "Some of these results are doubtful; see the notes after them.", "structure": {"cell": {"a": 10.145}, "sites": [["Sr", "24d", 0, 0.25, 0.25], ["Zr", "4a", 0, 0, 0], ["O", "8c", 0.25, 0.25, 0.25], ["O", "24e", 0.211, 0, 0]], "relaxed_in": "r²SCAN", "starting_structure": "a calculated one from the Alexandria database"}, "values": {"net_doping_per_cm3": [1e+18, 1e+19, 1e+20, 1e+21], "seebeck_coefficient_microvolt_per_K": {"300 K": [771, 572, 375, 182], "600 K": [843, 645, 447, 250], "900 K": [890, 692, 494, 297]}, "seebeck_coefficient_with_scattering_by_density_of_states_microvolt_per_K": {"300 K": [715, 517, 320, 133], "600 K": [805, 607, 409, 215], "900 K": [861, 663, 465, 270]}, "conductivity_over_relaxation_time_1e18_per_ohm_m_s": {"300 K": [0.012, 0.12, 1.2, 10], "600 K": [0.0071, 0.071, 0.71, 6.7], "900 K": [0.0053, 0.053, 0.53, 5.1]}, "fermi_level_below_the_valence_band_top_eV": {"300 K": [-0.17, -0.11, -0.05, 0.01], "600 K": [-0.41, -0.29, -0.17, -0.05], "900 K": [-0.66, -0.48, -0.3, -0.12]}, "conductivity_mass_in_electron_masses": {"300 K": [2.4, 2.4, 2.4, 2.7], "600 K": [3.9, 4.0, 4.0, 4.2], "900 K": [5.3, 5.3, 5.3, 5.5]}, "seebeck_mass_in_electron_masses": {"300 K": [8.6, 8.6, 8.5, 8.2], "600 K": [7.5, 7.5, 7.5, 7.3], "900 K": [7.2, 7.2, 7.2, 7.1]}, "highest_power_factor_over_relaxation_time_1e10_W_per_m_K2_s": {"300 K": 34, "600 K": 42, "900 K": 45}, "doping_at_that_power_factor_per_cm3": {"300 K": 1e+21, "600 K": 1e+21, "900 K": 1e+21}, "seebeck_coefficient_at_that_power_factor_microvolt_per_K": {"300 K": 182, "600 K": 250, "900 K": 297}, "gap_of_these_bands_eV": 4.32}, "ground_state": {"method": "r²SCAN", "program": "dft", "energy_above_hull_meV_per_atom": 19, "magnetic_order": "none"}, "notes_on_the_results": {"notes": ["The bands have a gap of 4.32 eV, against a gap of 4.33 eV without spin–orbit coupling.", "Within 0.3 eV of their top, the valence bands have maxima at X (one valley), at X (3 valleys, 0.01 eV lower), at Γ (one valley, shared by 2 bands, 0.01 eV lower), at Γ (one valley, 0.06 eV lower) and further off at other points. Valleys with a barrier of under 15 meV between them count as one.", "The highest power factor is sought among the dopings of 10¹⁷ to 10²¹ per cm³ that give the coefficient the carriers' own sign, and leave the Fermi level within 0.5 eV of the gap. At 300, 600 and 900 K it is still rising at one of those limits."], "on_the_method": {"known_error": "In our only tests with gaps over 1 eV in r²SCAN, on three oxides and TiCoSb, whose gaps reach 2.2 eV, it fell short of all 14 measured coefficients, typically by a third."}}, "run_times": {"this_property": ["r²SCAN+SOC single point with band energies, 3 runs (15 atoms, 4×4×4 k-mesh): from 7 s (bands at 2 k-points) to 27 s (bands at 59 k-points) on 16 vCPUs (AMD EPYC), summing to 47 s.", "BoltzTraP2, band interpolation and Boltzmann transport (15 atoms, 20 bands, 49 irreducible k-points): 11 s on 4 vCPUs (AMD EPYC).", "BoltzTraP2, band interpolation and search for valleys (15 atoms, 20 bands, 49 irreducible k-points): 4 s on 4 vCPUs (AMD EPYC).", "Together these used 14 vCPU-minutes."]}}